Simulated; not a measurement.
{"formula": "C16H16BrNO4", "space_group": "Cc", "property": "refractive index and optical absorption", "method": {"name": "r²SCAN+rVV10 by independent particles, moved to HSE06's gap, without excitons, local fields, phonons or spin–orbit coupling", "program": "dft", "known_error": "In our tests on three crystals of molecules or rare-gas atoms the refractive index was 6 to 9% too high, partly because their relaxed cells are denser than the measured ones."}, "notes": ["Local fields, which are strong in a molecule or a molecular ion, would lower the index most along its bonds, and can halve the birefringence, though they hardly changed a carbonate's.", "The onsets rest on HSE06's gap, which is too narrow in such crystals, and leave out excitons, which lower a real edge and so take back much of that error, or reverse it. In our two tests, that gap lay 0.3 and 0.4 eV above the measured edge of absorption.", "Coordinates of k are in the reciprocal axes of the conventional cell.", "The remaining notes are on the crystal's structure and ground state.", "In a crystal of molecules, the gap in r²SCAN+rVV10 was typically 35 to 45% narrower than by G₀W₀ in our tests."], "values": {"refractive_index_at_long_wavelengths": 1.76, "electronic_permittivity": 3.09, "refractive_index_at_589_nm": 1.82, "refractive_index_at_589_nm_by_polarisation": {"at 10° from a": 1.63, "at 31° from c": 1.85, "along b": 1.96}, "birefringence_at_long_wavelengths": 0.265, "birefringence_at_589_nm": 0.321, "abbe_number": 16, "onset_of_direct_absorption_at_1_per_μm_eV": 3.96, "onset_above_band_gap_eV": 0.04, "onset_of_direct_absorption_at_10_per_μm_eV": 3.96, "direct_absorption_at_589_nm_per_μm": 0, "efficiency_of_an_ideal_solar_cell_0.5_μm_thick_by_direct_absorption_percent": 0.0}, "structure": {"cell": {"a": 9.081, "b": 25.644, "c": 7.041, "beta": 110.74}, "sites": [["C", "4a", 0, 0.0479, 0], ["C", "4a", 0.0185, 0.3927, 0.2459], ["C", "4a", 0.0244, 0.3491, 0.131], ["C", "4a", 0.1987, 0.4525, 0.8529], ["C", "4a", 0.2322, 0.2815, 0.6442], ["C", "4a", 0.2421, 0.0964, 0.5469], ["C", "4a", 0.2476, 0.1405, 0.4358], ["C", "4a", 0.3453, 0.3344, 0.9333], ["C", "4a", 0.3771, 0.2916, 0.0636], ["C", "4a", 0.3704, 0.385, 0.013], ["C", "4a", 0.3774, 0.0807, 0.7035], ["C", "4a", 0.3881, 0.1682, 0.477], ["C", "4a", 0.4355, 0.2999, 0.273], ["C", "4a", 0.4265, 0.3929, 0.2237], ["C", "4a", 0.461, 0.3502, 0.3536], ["C", "4a", 0.4728, 0.2563, 0.4215], ["H", "4a", 0.0002, 0.0059, 0.0186], ["H", "4a", 0.1237, 0.4052, 0.3683], ["H", "4a", 0.1343, 0.3287, 0.1616], ["H", "4a", 0.1196, 0.0631, 0.07], ["H", "4a", 0.1395, 0.2686, 0.698], ["H", "4a", 0.1, 0.4267, 0.7751], ["H", "4a", 0.1414, 0.1545, 0.3187], ["H", "4a", 0.1332, 0.0749, 0.5136], ["H", "4a", 0.1838, 0.2867, 0.4803], ["H", "4a", 0.1921, 0.465, 0.9977], ["H", "4a", 0.1959, 0.4863, 0.7585], ["H", "4a", 0.3263, 0.2526, 0.6838], ["H", "4a", 0.2822, 0.2173, 0.2369], ["H", "4a", 0.3588, 0.2524, 0.0033], ["H", "4a", 0.4227, 0.4343, 0.5707], ["H", "4a", 0.5032, 0.355, 0.5162], ["O", "4a", 0.0743, 0.2393, 0.0925], ["O", "4a", 0.2903, 0.3313, 0.7281], ["O", "4a", 0.3454, 0.4264, 0.8839], ["O", "4a", 0.4426, 0.4431, 0.2854], ["N", "4a", 0.3845, 0.2124, 0.3577], ["Br", "4a", 0.3653, 0.0228, 0.8657]], "relaxed_in": "r²SCAN+rVV10", "starting_structure": "a measured one from the Crystallography Open Database"}, "ground_state": {"method": "r²SCAN+rVV10", "program": "dft", "energy_above_hull_meV_per_atom": 267, "magnetic_order": "none"}, "notes_on_the_results": {"notes": ["Every transition is moved up by 0.77 eV, which makes the least direct gap 3.96 eV, as in HSE06. The band gap in HSE06 is 3.91 eV, and without phonons nothing is absorbed between the two.", "The transition across r²SCAN+rVV10's least direct gap, at a point near k = (0.46, 1, −0.4), is allowed: its Kane energy 2|p|²/m is 1.51 eV, as a mean over polarisations. That is summed over the 2 transitions within about 0.03 eV of the lowest.", "The polarisations' onsets lie close together: their spread, from where one reaches 1 per μm to where all do, is 0.02 eV.", "Up to 11 eV, the mean ε₂, smoothed by 0.1 eV, has 6 peaks, of which the lowest in energy and the most prominent are 4.8 at 4.1 eV, 3.9 at 5.9 eV, 1.1 at 7.8 eV and 2.0 at 9.4 eV.", "The remaining notes are on the crystal's structure and ground state.", "Its volume ends 7% smaller than in the measured structure from which it began. The calculation leaves out thermal and zero-point expansion."]}, "run_times": {"this_property": ["HSE06 single point with band energies (76 atoms, 6 k-points, bands at 8 k-points): 2.6 min on 16 vCPUs (Intel Xeon).", "r²SCAN+rVV10 single point with independent-particle optics (76 atoms, 24 k-points, 301 bands, k·p interpolation between the k-points): 39 s on 16 vCPUs (AMD EPYC).", "r²SCAN+rVV10 single point with independent-particle optics (76 atoms, 24 k-points, 1 k-point for the optics, 107 empty bands): 50 s on 16 vCPUs (Intel Xeon).", "Together these used 66 vCPU-minutes."]}}